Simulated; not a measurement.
{"formula": "NaDySe2", "space_group": "R-3m", "property": "point defect", "of": {"defect": "interstitial H"}, "method": {"name": "HSE06 supercell at one k-point, with the atoms held where r²SCAN+rVV10 left them after a search in PBEsol, and corrected for its size", "program": "VASP 6.6.1, with our DFT code for the band gap and the permittivities, and pydefect 0.10.1 for the correction", "known_error": "Hydrogen's levels were 0.09 eV from measured ones on average in eight semiconductors."}, "notes": ["Charges from +1 to −1 were calculated, in a supercell of 48 atoms whose images lie 11.0 Å apart. There, at one mean-value k-point, away from Γ, VASP relaxed ten defect structures with PBEsol, and then, with r²SCAN+rVV10, the best at each charge that the defect held. A relaxation stops, often at its first step in the second functional, once it is predicted to gain under 4 meV more in the first or 8 meV in the second, and that gain is counted. One that runs out of steps may have up to 50 meV left. The size correction (after Kumagai and Oba) uses a static permittivity of 8.8 to 15.2 by axis.", "Only its likeliest places were calculated, so a lower one may have been missed. Only the nearest neighbours are listed, so longer bonds may be left out.", "The remaining notes are on the crystal's structure and ground state.", "Dy is calculated as trivalent, with its 4f electrons held in the core, so their moment and levels are left out. Its PAW file is pslibrary's, regenerated with an added f projector that was set by agreement with VASP.", "The gap in r²SCAN+rVV10 is usually too narrow, but the 4f levels that are left out, above all Pr's and Tb's, can really lie inside a wide gap, and make the real one narrower still."], "caution": "Some of these results are doubtful; see the notes after them.", "structure": {"cell": {"a": 4.103, "c": 20.584}, "sites": [["Na", "3a", 0, 0, 0], ["Dy", "3b", 0, 0, 0.5], ["Se", "6c", 0, 0, 0.2442]], "relaxed_in": "r²SCAN+rVV10", "starting_structure": "a calculated one from the Materials Project"}, "values": {"host_band_gap_eV": 2.62, "stable_charges": [1, -1], "transition_levels": [{"charges": "+1/-1", "above_valence_band_eV": 1.49, "below_conduction_band_eV": 1.12}]}, "ground_state": {"method": "r²SCAN+rVV10", "program": "our DFT code", "energy_above_hull_meV_per_atom": 0, "magnetic_order_without_4f_moments": "none"}, "notes_on_the_results": {"notes": ["VASP then ran HSE06 on four of the defect's structures and on the perfect cell, with the atoms held. Those are the states that were stable in r²SCAN or might become so, and the hybrid hasn't tested any other charge. The valence-band top is the perfect cell's highest level, moved by r²SCAN's step from its k-point to the true top, and the gap of 2.6 eV is HSE06's by our DFT code. The 4f electrons of Dy are held in the core, so any band edge, level or trapping that they would bring is left out.", "As the Fermi level rises through the gap, the defect's charge goes from +1 to −1. (+1/−1) lies 1.49 eV above the valence-band top and 1.12 eV below the conduction-band bottom. It takes more than one electron at once (negative U), and there the charge 0 lies 0.55 eV higher.", "Counting from the valence-band top, the study from r²SCAN+rVV10's energies, in the same gap, has (+1/−1) at 1.41 eV.", "At a charge of +1, it has 1 Se at 1.54 Å. At a charge of −1, it has 3 Dy at 2.21 Å, 1 Se at 2.60 Å and 1 Na at 2.70 Å.", "HSE06 often makes so wide a gap too narrow, by a few tenths of an eV or, in the widest, by over 2 eV, so levels may lie further from one edge or both than is given, and one just inside the true gap may be missed."]}, "run_times": {"this_property": ["Our DFT code, r²SCAN single point, 2 runs (4 atoms): 6 s (108 k-points) and 8 s (400 k-points) on 4 vCPUs (AMD EPYC).", "Our DFT code, r²SCAN single point with band energies, 3 runs (4 atoms): from 6 s (108 k-points, bands at 8 k-points) to 7 s (196 k-points, bands at 4 k-points) on 4 vCPUs (AMD EPYC), summing to 20 s.", "Our DFT code, HSE06 single point (4 atoms, 108 k-points): 13 s on 16 vCPUs (AMD EPYC).", "Our DFT code, r²SCAN DFPT Γ-point phonons, permittivity and Born charges with their ground state (4 atoms, 108 k-points, 864-point k-mesh for the field's response in a reduced basis, 1,176-point k-mesh for the sum of the electric susceptibility): 4.5 min on 4 vCPUs (AMD EPYC).", "pydefect, finite-size charge corrections, 18 runs: 2 to 4 s each on 4 vCPUs, summing to 49 s.", "Its runs, timed or not, include those on the perfect crystal, and the semilocal search for the defect's structures."]}}